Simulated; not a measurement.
{"formula": "Zr5Sb3S", "space_group": "P6_3/mcm", "property": "dilute substitutional solute", "of": {"solute": "Cu"}, "method": {"name": "r²SCAN supercell, relaxed in a fixed cell and corrected for its strain", "program": "dft", "known_error": "In pure non-magnetic metals, plain r²SCAN missed 22 measured heats of solution by 0.13 eV on average and up to 0.5, 32 changes of volume by 0.6 Å³ and up to 3.8, with transition metals' the worst, and 18 bindings with a vacancy by 0.07 eV and up to 0.2, and all three heats at saturation were 0.3 to 0.7 eV too high; no compound was checked."}, "notes": ["One atom of Cu took the place of one of S or Sb or Zr in a supercell of 54 atoms that repeats every 10.4 Å, and the atoms were relaxed in the fixed cell. Each of four unlike sites was calculated.", "An element's sites are numbered in the order in which the structure lists them.", "The values leave out spin–orbit coupling."], "caution": "Some of these results are doubtful; see the notes after them.", "values": {"replaces": "S", "heat_of_solution_from_its_element_eV": -0.25, "chemical_potential_of_the_replaced_atom_for_that_heat_from_its_element_eV": -2.99, "heat_of_solution_at_saturation_eV": 0.15, "change_of_volume_Å3_per_solute_atom": -1.4}, "structure": {"cell": {"a": 8.463, "c": 6.089}, "sites": [["Zr", "4d", "1/3", "2/3", 0], ["Zr", "6g", 0.2507, 0, 0.25], ["Sb", "6g", 0.6022, 0, 0.25], ["S", "2b", 0, 0, 0]], "relaxed_in": "r²SCAN", "starting_structure": "a calculated one from the Materials Project"}, "ground_state": {"method": "r²SCAN", "program": "dft", "energy_above_hull_meV_per_atom": 0, "magnetic_order": "none"}, "notes_on_the_results": {"notes": ["Its heat of solution on S is −0.25 eV, counted from fcc Cu (space group Fm-3m), so dissolving it gives off heat. That is for the growth of the host that favours the solute most, with a chemical potential, counted from the element at 0 K, of −2.99 eV for S, in equilibrium with solid ZrS (structure by analogy) and solid Zr₁₀Sb₇ from our own calculations. The heat would be 0.52 eV on Sb, 1.09 eV on Zr1 and 1.34 eV on Zr2, in the growth that favours each. So those differences needn't be site preferences. The Cu prefers the site of S to that of Sb by 0.77 eV where the host is grown poorest in S or Sb, and the site of S to that of Sb by 0.85 eV where it is poorest in Zr. At saturation the heat on S is 0.15 eV, with chemical potentials, counted from the elements at 0 K, of −0.41 eV for Cu and −2.99 eV for S, in equilibrium with solid Zr₅CuSb₃ from the Materials Project. The higher the heat at saturation, the less dissolves.", "With the Cu on S, relaxing moves the nearest atoms: 6 Zr by 0.05 Å outwards; 2 S by 0.22 Å inwards. The Cu stays on the site, and as nearest neighbours has 6 Zr at 2.66 Å and 2 S at 2.82 Å. By the cell's stress and the host's bulk modulus, each atom of Cu would shrink the crystal by 1.4 Å³, or 7% of a mean atom's volume. The Cu has next to no moment.", "On Sb the Cu would change the volume by −7.2 Å³, and has 9 Zr at 2.88 to 3.25 Å and 2 Sb at 3.38 Å. On Zr1 it would change the volume by −2.6 Å³, ends 0.75 Å off the site, and has 4 Sb at 2.62 to 2.91 Å and 4 Zr at 2.98 to 3.07 Å. On Zr2 it would change the volume by −0.1 Å³, ends 0.98 Å off the site, and has 4 Sb at 2.55 to 3.06 Å, 1 S at 2.59 Å and 2 Zr at 3.03 Å.", "No site between the atoms was calculated. Each cell was relaxed again after the Cu had been pushed 0.3 Å off its place, so that no symmetry could hold it. That lowered the cell's energy by 0.10 eV for the lone Cu on Zr1, and the results above are for that form. A lower form may still have been missed. Zero-point motion and the entropy of vibrations are left out."]}, "run_times": {"this_property": ["Choice of a supercell: 3 s on 16 vCPUs (AMD EPYC).", "r²SCAN single point, 13 runs: from 18 s (18 atoms, 384 k-points) to 3.4 min (54 atoms, 128 k-points) on 16 vCPUs (AMD EPYC), summing to 18 min.", "r²SCAN relaxation in a fixed cell, 13 runs (54 atoms, 3×3×3 k-mesh): from 21 s (4 steps) to 2.7 min (6 steps) on 16 vCPUs (AMD EPYC), summing to 17 min.", "Together these used 9.4 vCPU-hours.", "Its runs, timed or not, include those on the perfect crystal, but not any shared ones behind its elements' energies and its competing phases."]}}